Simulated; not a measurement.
{"formula": "HfTiPd", "space_group": "P4/mmm", "property": "orbital make-up of the electronic states", "method": {"name": "r²SCAN, with Löwdin's projections of the states", "program": "our DFT code", "known_error": "In our tests on 61 crystals, our DFT code and VASP agreed within 0.05 eV on a centre and 1 point on a share nine times in ten, but another choice of orbitals often changes a share by 10 to 60% of itself, and typically moves a centre by 0.1 eV, or by 0.3 for an early metal's d and 0.7 for a metal's p."}, "notes": ["Our DFT code projects the states on free atoms' orbitals, made orthogonal by Löwdin's method, and our own script averages over energy, so counts and shares are approximate.", "A shell's centre is the mean energy of the middle 80% of its filled states, over all its element's atoms, and its marks are the means around their 10% and 90% points. Its count includes its share of the bonds, so a formally empty shell has one too.", "Energies are from the Fermi level, and states are counted down to −12 eV, or −17 for Hf 5d and Ti 3d. A shell may have gaps between its marks, so its centre is a mean and needn't be a level. Weight in a distant band can pull a mark far out, and the centre too.", "Densities of states are of both spins, and are converged to about 5%, except beside narrow peaks and in dips. Those at the Fermi level are averaged over about 0.1 eV, so beside a steep edge they take in its tail.", "The rest of the states lies in shells that aren't named, such as most elements' outer s, or in no orbital, as between the atoms. Most metals' empty p shells aren't projected on, so their neighbours' counts and shares take in part of that weight.", "These states are calculated without spin–orbit coupling, which would split Hf 5d."], "structure": {"cell": {"a": 3.16, "c": 10.608}, "sites": [["Hf", "2g", 0, 0, 0.3291], ["Ti", "2h", 0.5, 0.5, 0.1505], ["Pd", "1a", 0, 0, 0], ["Pd", "1d", 0.5, 0.5, 0.5]], "relaxed_in": "r²SCAN", "starting_structure": "a calculated one from the Open Quantum Materials Database"}, "values": {"filled_shells": {"Hf 5d": {"electrons_per_atom": 3.1, "centre_eV": -1.82, "lower_mark_eV": -4.4, "upper_mark_eV": -0.4}, "Ti 3d": {"electrons_per_atom": 2.8, "centre_eV": -1.46, "lower_mark_eV": -4.2, "upper_mark_eV": -0.3}, "Pd 4d": {"electrons_per_atom": 9.2, "centre_eV": -3.89, "lower_mark_eV": -4.8, "upper_mark_eV": -2.3}}, "states_at_the_fermi_level_per_eV_per_atom": 0.64, "mean_states_per_eV_per_atom_in_ranges_from_the_fermi_level": {"−1.5 to 0 eV": 1.05, "−0.3 to 0 eV": 0.75, "0 to 0.3 eV": 0.58, "0 to 1.5 eV": 1.06}, "shares_at_the_fermi_level_percent": {"Ti 3d": 38, "Hf 5d": 30, "Pd 4d": 13, "the rest": 19}, "states_at_the_fermi_level_per_eV_per_atom_of_its_element": {"Hf 5d": 0.58, "Ti 3d": 0.72, "Pd 4d": 0.26}}, "ground_state": {"method": "r²SCAN", "program": "our DFT code", "energy_above_hull_meV_per_atom": 17, "magnetic_order": "none"}, "notes_on_the_results": {"notes": ["Within 1.5 eV of the Fermi level the density of states, per eV and atom and averaged over about 0.1 eV, is highest (2.27) at −0.85 eV. It stays above half of that from −1.03 to −0.63 eV. Within 1.5 eV of the Fermi level it is lowest (0.56) at +0.15 eV."]}, "run_times": {"this_property": ["Our DFT code, r²SCAN single point with density of states (6 atoms, 484 k-points, 3,087-point k-mesh for the density of states): 44 s on 4 vCPUs (Intel Xeon)."]}}